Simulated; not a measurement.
{"formula": "YCu", "space_group": "Pm-3m", "property": "relaxed structure and ground state", "method": {"name": "vdW-DF-cx", "program": "VASP 6.6.1", "in_general": "The crystal is relaxed with density functional theory in VASP, a plane-wave PAW code, using vdW-DF-cx, a nonlocal van der Waals functional, with spin. DFT starts from a learned potential's guess (PET-MAD or PET-OMat) where that lies near the starting structure, and from the starting structure too where the guess goes far. A few collinear magnetic orders are tried wherever a moment survives, and the relaxation keeps the starting symmetry unless such an order lowers it. All this is at 0 K, for perfectly ordered crystals, without zero-point energy, spin–orbit coupling or a Hubbard U. VASP gives the energies, forces and stresses, and our own optimiser moves the atoms and the cell, with the stress corrected for the finite cutoff."}, "structure": {"cell": {"a": 3.442}, "sites": [["Y", "1a", 0, 0, 0], ["Cu", "1b", 0.5, 0.5, 0.5]], "relaxed_in": "vdW-DF-cx", "starting_structure": "a calculated one from the Materials Project", "before_relaxation": {"space_group": "Pm-3m", "cell": {"a": 3.458}, "sites": [["Y", "1a", 0, 0, 0], ["Cu", "1b", 0.5, 0.5, 0.5]]}}, "values": {"volume_Å3_per_atom": 20.39, "density_g_per_cm3": 6.21, "formation_energy_eV_per_atom": -0.26, "band_gap_eV": 0.0, "magnetic_order": "none"}, "notes_on_the_results": {"notes": ["Relaxed YCu: space group Pm-3m, 2 atoms in the primitive cell, 20.39 Å³ per atom, 6.21 g/cm³", "Neighbours: Y has 8 Cu at 2.98 Å and 6 Y at 3.44 Å. Cu has 8 Y at 2.98 Å and 6 Cu at 3.44 Å.", "Formation energy: −0.260 eV per atom, from hcp Y (space group P6_3/mmc) and fcc Cu (space group Fm-3m).", "Magnetism: no moments. No lower state came from starting with parallel spins.", "Band gap (vdW-DF-cx): none, so it is a metal. The density of states at the Fermi level, averaged over about 0.1 eV, is 0.56 per eV per atom."]}, "run_times": {"this_calculation": ["VASP, vdW-DF-cx single point, 3 runs (2 atoms, light settings): from 12 s (11×11×11 k-mesh) to 20 s (11×11×11 k-mesh, spin-polarised) on 16 vCPUs, summing to 48 s.", "The learned potential PET-OMat, finite-difference Hessian to precondition DFT's relaxation, 2 runs (2 atoms): 9 to 11 s each on 4 vCPUs (AMD EPYC).", "VASP, vdW-DF-cx relaxation, 2 runs (2 atoms): 9.4 min (1,024 k-points, 5 steps) and 21 min (2,916 k-points, 8 steps) on 16 vCPUs.", "VASP, vdW-DF-cx single point with band energies (2 atoms, 1,024 k-points, bands at 118 k-points): 45 s on 16 vCPUs (AMD EPYC).", "Together these used 8.6 vCPU-hours."]}}